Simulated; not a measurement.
{"formula": "MgFe2O4", "space_group": "Imma", "property": "the elastic constants, and the bulk, shear and Young's moduli", "method": {"name": "small strains, starting from the crystal as relaxed in revPBE", "program": "our DFT code", "run_in": "revPBE", "as_run": ["Our DFT code strained the relaxed crystal, in revPBE."], "by_quantity": ["elastic constant C₁₁, elastic constant C₁₂, elastic constant C₁₃, elastic constant C₃₃, elastic constant C₄₄, elastic constant C₆₆: revPBE; in the model cell's axes, which needn't be the real crystal's"], "in_general": "The cell is strained slightly along each independent direction, its atoms are relaxed, and the elastic constants are read from the stresses, in the ground state's own method and magnetic order. The moduli are Hill's means for a dense polycrystal at 0 K. They say how a perfect crystal gives at first, and nothing of when it yields or breaks. Our DFT code, VASP or ABINIT gives the forces and stresses, and our own scripts fit the constants to them. Outside our DFT code they also relax the atoms, and they correct VASP's stress for its cutoff.", "caveats": ["The ground state's runs didn't search the filling of the open d or f shell, so a state of lower energy, perhaps with a gap, may have been missed.", "The real crystal is a cubic spinel that is mostly inverse, with Mg and Fe mixed on the octahedral sites. This is an ordered model of the wholly inverse one, in Imma, whose a and b axes lie at 45° to the cube's."]}, "notes": ["Our DFT code strained the relaxed crystal, in revPBE."], "structure": {"cell": {"a": 5.971, "b": 6.036, "c": 8.424}, "sites": [["Mg", "4a", 0, 0, 0], ["Fe", "4c", 0.25, 0.25, 0.25], ["Fe", "4e", 0, 0.25, 0.6203], ["O", "8h", 0, 0.0107, 0.2512], ["O", "8i", 0.2422, 0.25, 0.0143]], "relaxed_in": "revPBE", "starting_structure": "a guess, made by putting its elements into the structure of NiFe2O4 from the Materials Project"}, "values": {"bulk_modulus_in_GPa": 149, "shear_modulus_in_GPa": 70, "Young's_modulus_in_GPa": 181}, "notes_on_the_results": {"notes": ["Elastic constants in GPa (atoms relaxed under strains of about 2%, x along a and y in the plane of a and b): C₁₁ = 242, C₁₂ = 84.3, C₁₃ = 106, C₂₂ = 254, C₂₃ = 122, C₃₃ = 224, C₄₄ = 86.0, C₅₅ = 83.8, C₆₆ = 51.7.", "A polycrystal, by Hill's mean: bulk modulus 149 GPa, shear modulus 69.7 GPa, Young's modulus 181 GPa, Poisson's ratio 0.30."]}, "run_times": {"this_calculation": ["Our DFT code, revPBE relaxation in a fixed cell for the elastic constants, 7 runs (14 atoms, 12×12×12 k-mesh, spin-polarised): from 89 s (3 steps) to 8.0 min (5 steps) on 16 vCPUs, summing to 32 min."]}}